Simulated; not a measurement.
{"formula": "Cr4As3P", "space_group": "Pmm2", "property": "altermagnetism and spin splitting", "method": {"name": "r²SCAN", "program": "dft", "known_error": "Its classing of a given order agreed with a second analysis for all 137 antiferromagnets in our tests, so it is as sure as the calculated order and structure."}, "notes": ["These values belong to the calculated collinear order, which may well not be the real one, and another order would have others.", "The remaining notes are on the crystal's structure and ground state.", "r²SCAN puts the magnetic metals Cr, Fe and Co too low in energy beside many of their compounds, so one that has been made can seem unstable, most of all where that element is among its competing phases.", "r²SCAN can give a metal moments that are too large, or that the real one lacks, and can choose the wrong order.", "r²SCAN's large moments on Cr made several metals' volumes over 5% too large in our tests."], "caution": "The crystal's structure or ground state is in some doubt; see the notes after the results.", "structure": {"cell": {"a": 3.683, "b": 5.629, "c": 6.252}, "sites": [["Cr", "2g", 0, 0.255, 0], ["Cr", "2h", 0.5, 0.2566, 0.4765], ["As", "1a", 0, 0, 0.3306], ["As", "1b", 0, 0.5, 0.6566], ["As", "1c", 0.5, 0, 0.8207], ["P", "1d", 0.5, 0.5, 0.1475]], "relaxed_in": "r²SCAN", "starting_structure": "a calculated one from the Open Quantum Materials Database"}, "values": {"is_altermagnet": false, "largest_spin_moment_within_a_sphere_μB": 2.74, "best_other_order_less_best_altermagnet_meV_per_magnetic_atom": -4.7}, "ground_state": {"method": "r²SCAN", "program": "dft", "energy_above_hull_meV_per_atom": 10, "magnetic_order": "antiferromagnetic"}, "notes_on_the_results": {"notes": ["In the calculated order, spins are opposed in all of the Cr2–Cr2 pairs at 2.74 Å and in all of the Cr1–Cr1 pairs at 2.76 Å. An element's sites are numbered as they come in the structure. The real crystal's pattern can be another.", "It isn't an altermagnet, since a translation takes one spin's atoms to the other's, which makes the two spins' bands the same at every k-point. Of the orders that were searched, the best altermagnet lies 4.7 meV per Cr higher.", "The remaining notes are on the crystal's structure and ground state.", "The crystal's relaxation moved far from the starting structure."]}}